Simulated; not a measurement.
{"formula": "Fe3Rh4", "space_group": "I4/mmm", "property": "orbital make-up of the electronic states", "method": {"name": "r²SCAN, with Löwdin's projections of the states", "program": "our DFT code", "known_error": "In our tests on 61 crystals, our DFT code and VASP agreed within 0.05 eV on a centre and 1 point on a share nine times in ten, but another choice of orbitals often changes a share by 10 to 60% of itself, and typically moves a centre by 0.1 eV, or by 0.3 for an early metal's d and 0.7 for a metal's p."}, "notes": ["Our DFT code projects the states on free atoms' orbitals, made orthogonal by Löwdin's method, and our own script averages over energy, so counts and shares are approximate.", "A shell's centre is the mean energy of the middle 80% of its filled states, over all its element's atoms, and its marks are the means around their 10% and 90% points. Its count includes its share of the bonds, so a formally empty shell has one too.", "Energies are from the Fermi level, and states are counted down to −12 eV. A shell may have gaps between its marks, so its centre is a mean and needn't be a level. Weight in a distant band can pull a mark far out, and the centre too.", "Densities of states are of both spins, and are converged to about 5%, except beside narrow peaks and in dips. Those at the Fermi level are averaged over about 0.1 eV, so beside a steep edge they take in its tail.", "The rest of the states lies in shells that aren't named, such as most elements' outer s, or in no orbital, as between the atoms. Most metals' empty p shells aren't projected on, so their neighbours' counts and shares take in part of that weight.", "The remaining notes are on the crystal's structure and ground state.", "r²SCAN puts the magnetic metals Cr, Fe and Co too low in energy beside many of their compounds, so one that has been made can seem unstable, most of all where that element is among its competing phases.", "r²SCAN can give a metal moments that are too large, or that the real one lacks, and can choose the wrong order."], "caution": "The crystal's structure or ground state is in some doubt; see the notes after the results.", "structure": {"cell": {"a": 2.943, "c": 21.799}, "sites": [["Fe", "2a", 0, 0, 0], ["Fe", "4e", 0, 0, 0.2837], ["Rh", "4e", 0, 0, 0.1506], ["Rh", "4e", 0, 0, 0.4327]], "relaxed_in": "r²SCAN", "starting_structure": "a calculated one from the Alexandria database"}, "values": {"filled_shells": {"Fe 3d": {"electrons_per_atom": 6.5, "centre_eV": -3.35, "lower_mark_eV": -5.3, "upper_mark_eV": -1.1}, "Rh 4d": {"electrons_per_atom": 8.3, "centre_eV": -2.81, "lower_mark_eV": -5.1, "upper_mark_eV": -0.7}}, "states_at_the_fermi_level_per_eV_per_atom": 0.52, "mean_states_per_eV_per_atom_in_ranges_from_the_fermi_level": {"−1.5 to 0 eV": 1.08, "−0.3 to 0 eV": 0.59, "0 to 0.3 eV": 0.55, "0 to 1.5 eV": 0.81}, "shares_at_the_fermi_level_percent": {"Rh 4d": 57, "Fe 3d": 25, "the rest": 18}, "states_at_the_fermi_level_per_eV_per_atom_of_its_element": {"Fe 3d": 0.3, "Rh 4d": 0.52}}, "ground_state": {"method": "r²SCAN", "program": "our DFT code", "energy_above_hull_meV_per_atom": 101, "magnetic_order": "ferromagnetic"}, "notes_on_the_results": {"notes": ["Within 1.5 eV of the Fermi level the density of states, per eV and atom and averaged over about 0.1 eV, is highest (1.37) at −0.95 eV. Within 1.5 eV of the Fermi level it is lowest (0.50) at −0.05 eV.", "The remaining notes are on the crystal's structure and ground state.", "The crystal's relaxation moved far from the starting structure.", "The ground state leaves out spin–orbit coupling, which is strong on Rh, and can change or remove the moments, and with them the order and any gap."]}, "run_times": {"this_property": ["Our DFT code, r²SCAN single point with density of states (7 atoms, 12×12×12 k-mesh, 22×22×22 k-mesh for the density of states, spin-polarised): 49 s on 16 vCPUs (AMD EPYC)."]}}